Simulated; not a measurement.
{"formula": "Cs3RbRu2O8", "space_group": "P-3m1", "property": "phonon spectrum", "method": {"name": "harmonic phonons by finite displacements in r²SCAN", "program": "Our DFT code for the forces and phonopy 4.13 for the interpolation, with our own scripts for the force constants and sums", "known_error": "In our tests of r²SCAN, 11 of 136 crystals with a measured structure had an imaginary mode, and in 7 crystals whose lowest mode was at 20i to 73i cm⁻¹, VASP's lay within 9 cm⁻¹ of it."}, "notes": ["The force constants are from frozen waves at 6 distinct wavevectors, on a superlattice that is at least 12 Å across.", "Its magnetic state has less symmetry than its space group, as has any distortion that comes with it, which can split modes, and where it makes two kinds of one named point, the softer is listed.", "The LO–TO splitting is from Born charges and ε∞ found by perturbation theory in our DFT code with PBEsol+U, on the crystal as relaxed in PBEsol+U, with a U of 3.5 eV on Ru, so the longitudinal modes and the highest frequency are less sure than the rest.", "The optical frequencies at Γ are without the shift of the longitudinal modes.", "The zone's boundary is listed only where a wave doubles the cell.", "The dispersion's lines are in the reciprocal axes of the conventional cell, and run from Γ up to the wave that doubles the primitive cell. A point with * is interpolated, which is least sure for the lowest branches, and can make a real mode imaginary. At ζ = 0 the longitudinal modes have their shift for that direction. The moments make some equivalent directions unlike. Each line is only one of those, and its indices don't say which.", "A negative frequency is an imaginary one.", "The remaining notes are on the crystal's structure and ground state.", "r²SCAN can choose the wrong magnetic order, or give one to a crystal that really has none."], "caution": "Some of these results are doubtful; see the notes after them.", "values": {"has_imaginary_modes": true, "most_imaginary_frequency_cm-1": -21, "most_imaginary_at": "A", "highest_frequency_cm-1": 876, "optical_frequencies_at_gamma_cm-1": [-16, -16, 44, 44, 60, 63, 63, 66, 72, 72, 72, 72, 80, 80, 81, 83, 86, 102, 105, 105, 122, 214, 214, 222, 222, 249, 256, 256, 263, 263, 276, 764, 764, 765, 765, 805, 816, 858, 861], "highest_longitudinal_frequency_at_gamma_cm-1": 874, "frequencies_at_zone_boundary_cm-1": {"A": [-21, -21, 25, 25, 46, 47, 54, 62, 63, 65, 69, 69, 69, 74, 74, 75, 75, 75, 80, 83, 110, 110, 115, 134, 216, 216, 219, 220, 256, 256, 262, 263, 265, 282, 764, 764, 765, 765, 815, 839, 858, 876], "L": [16, 35, 41, 46, 46, 50, 50, 54, 54, 60, 68, 72, 74, 79, 80, 81, 85, 92, 96, 97, 98, 107, 111, 117, 216, 218, 230, 231, 254, 256, 260, 261, 265, 276, 763, 765, 782, 791, 808, 815, 858, 860], "M": [19, 22, 39, 41, 45, 49, 51, 52, 56, 58, 59, 64, 71, 78, 79, 80, 83, 89, 97, 99, 100, 110, 111, 122, 213, 221, 236, 238, 251, 253, 253, 266, 266, 280, 764, 764, 774, 802, 804, 813, 857, 858]}, "dispersion_cm-1": {"(ζ, 0, 0)": {"ζ = 0": [-16, -7, 0, 0, 0, 44, 44, 60, 63, 64, 66, 72, 72, 72, 80, 81, 81, 83, 85, 86, 102, 105, 122, 128, 214, 222, 222, 235, 249, 256, 256, 263, 263, 276, 764, 765, 765, 805, 805, 816, 858, 861], "ζ = 1/4*": [11, 18, 24, 31, 38, 47, 49, 58, 60, 61, 64, 67, 68, 71, 77, 78, 83, 90, 92, 94, 97, 108, 119, 125, 213, 222, 229, 238, 250, 254, 254, 264, 265, 278, 764, 764, 769, 804, 807, 813, 858, 860], "ζ = 1/2": [19, 22, 39, 41, 45, 49, 51, 52, 56, 58, 59, 64, 71, 78, 79, 80, 83, 89, 97, 99, 100, 110, 111, 122, 213, 221, 236, 238, 251, 253, 253, 266, 266, 280, 764, 764, 774, 802, 804, 813, 857, 858]}, "(ζ, ζ, 0)": {"ζ = 0": [-16, -6, 0, 0, 0, 44, 44, 60, 63, 64, 66, 72, 72, 72, 80, 81, 81, 83, 85, 86, 102, 105, 122, 128, 214, 222, 222, 235, 249, 256, 256, 263, 263, 276, 764, 765, 765, 805, 805, 816, 858, 861], "ζ = 1/3*": [21, 25, 25, 46, 46, 50, 50, 50, 57, 57, 69, 69, 75, 78, 78, 82, 85, 89, 89, 102, 102, 114, 114, 114, 212, 221, 238, 239, 251, 254, 254, 265, 265, 281, 765, 765, 774, 803, 803, 813, 858, 858], "ζ = 1/2": [19, 22, 39, 41, 45, 49, 51, 52, 56, 58, 59, 64, 71, 78, 79, 80, 83, 89, 97, 99, 100, 110, 111, 122, 213, 221, 236, 238, 251, 253, 253, 266, 266, 280, 764, 764, 774, 802, 804, 813, 857, 858]}, "(0, 0, ζ)": {"ζ = 0": [-16, -16, 0, 0, 0, 44, 44, 60, 63, 63, 66, 72, 72, 72, 73, 80, 81, 81, 83, 94, 102, 105, 105, 145, 214, 214, 222, 222, 256, 256, 263, 263, 273, 276, 764, 764, 765, 765, 816, 836, 858, 874], "ζ = 1/4*": [-18, -18, 16, 16, 32, 46, 46, 63, 63, 66, 68, 71, 71, 73, 73, 78, 78, 81, 83, 83, 107, 108, 110, 140, 215, 215, 221, 221, 256, 256, 263, 263, 268, 280, 764, 764, 765, 765, 815, 837, 858, 875], "ζ = 1/2": [-21, -21, 25, 25, 46, 47, 54, 62, 63, 65, 69, 69, 69, 74, 74, 75, 75, 75, 80, 83, 110, 110, 115, 134, 216, 216, 219, 220, 256, 256, 262, 263, 265, 282, 764, 764, 765, 765, 815, 839, 858, 876]}}, "density_of_states": {"bin_width_cm-1": 50, "percent_of_modes": [14, 35, 8, 0, 10, 14, 0, 0, 0, 0, 0, 0, 0, 0, 0, 9, 6, 5], "percent_imaginary": 0.6}, "mean_frequency_cm-1": null, "zero_point_energy_meV_per_atom": null, "vibrational_entropy_J_per_K_mol_atoms": null, "isochoric_heat_capacity_J_per_K_mol_atoms": null}, "structure": {"cell": {"a": 6.5, "c": 8.474}, "sites": [["Cs", "1a", 0, 0, 0], ["Cs", "2d", "1/3", "2/3", 0.3394], ["Rb", "1b", 0, 0, 0.5], ["Ru", "2d", "1/3", "2/3", 0.793], ["O", "2d", "1/3", "2/3", 0.9991], ["O", "6i", 0.1874, 0.8126, 0.712]], "relaxed_in": "r²SCAN", "starting_structure": "a calculated one from the Alexandria database"}, "ground_state": {"method": "r²SCAN", "program": "our DFT code", "energy_above_hull_meV_per_atom": 3, "magnetic_order": "antiferromagnetic"}, "notes_on_the_results": {"notes": ["There are imaginary modes at 2 of the 6 wavevectors that were calculated. The lowest calculated mode is 21i cm⁻¹ at A. It has 60% of its kinetic energy on Cs and 37% on O, and moves the atoms mostly perpendicular to c. So the crystal would probably distort at 0 K, unless zero-point motion prevents it. Heat can make such a structure stable, which harmonic phonons can't show.", "The sums over the modes don't count as values, since they need every mode to be real. With every imaginary mode, which is 0.6% of all, taken as a real one of the same size, the sums over the zone give a mean frequency of 252 cm⁻¹, a zero-point energy of 46.9 meV per atom, and at 298 K an entropy of 37.2 and a heat capacity of 20.9 J/(K·mol of atoms). The lowest gap in the spectrum runs from 145 to 212 cm⁻¹.", "The forces are those of its calculated antiferromagnetic order at 0 K.", "The remaining notes are on the crystal's structure and ground state.", "Without a U, the gap in r²SCAN of a compound with moments on an open d shell can be several times too narrow.", "The ground state leaves out spin–orbit coupling, which is strong on Ru, and can change or remove the moments, and with them the order and any gap."]}, "run_times": {"this_property": ["Our DFT code, r²SCAN single point, 117 runs (spin-polarised): from 46 s (28 atoms, 64 k-points) to 4.8 min (56 atoms, 32 k-points) on 16 vCPUs, summing to 4.9 h.", "Our DFT code, PBEsol+U single point, 2 runs (28 atoms, 24 k-points, spin-polarised): 21 to 29 s each on 4 vCPUs (Intel Xeon).", "Our DFT code, PBEsol+U single point (28 atoms, 72 k-points, spin-polarised): 29 s on 16 vCPUs (Intel Xeon).", "Our DFT code, PBEsol+U search for the lowest filling of the orbitals (28 atoms, 9 k-points, spin-polarised, light settings): 13 s on 4 vCPUs (Intel Xeon).", "Our DFT code, PBEsol+U relaxation (28 atoms, 24 k-points, spin-polarised, 5 steps): 24 s on 16 vCPUs (Intel Xeon).", "Our DFT code, PBEsol+U single point with band energies, 2 runs (28 atoms, 72 k-points, spin-polarised): 51 s (bands at 46 k-points) and 56 s (bands at 36 k-points) on 16 vCPUs (Intel Xeon).", "Our DFT code, PBEsol+U DFPT permittivity and Born charges with their ground state (28 atoms, 45 k-points, further k-points of its own for the field's response, spin-polarised): 2.0 min on 16 vCPUs (Intel Xeon).", "phonopy, phonon spectrum and thermal properties from given force constants (14 atoms): 5 s on 4 vCPUs (AMD EPYC).", "phonopy, phonon density of states from given force constants (14 atoms): 3 s on 4 vCPUs (AMD EPYC).", "phonopy, phonon dispersion from given force constants (14 atoms): 1 s on 4 vCPUs (AMD EPYC).", "Together these used 79 vCPU-hours."]}}